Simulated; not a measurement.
{"formula": "Y2PtZn", "space_group": "Amm2", "property": "orbital make-up of the electronic states", "method": {"name": "r²SCAN, with Löwdin's projections of the states", "program": "our DFT code", "known_error": "In our tests on 61 crystals, our DFT code and VASP agreed within 0.05 eV on a centre and 1 point on a share nine times in ten, but another choice of orbitals often changes a share by 10 to 60% of itself, and typically moves a centre by 0.1 eV, or by 0.3 for an early metal's d and 0.7 for a metal's p."}, "notes": ["Our DFT code projects the states on free atoms' orbitals, made orthogonal by Löwdin's method, and our own script averages over energy, so counts and shares are approximate.", "A shell's centre is the mean energy of the middle 80% of its filled states, over all its element's atoms, and its marks are the means around their 10% and 90% points. Its count includes its share of the bonds, so a formally empty shell has one too.", "In our tests against measurement (in arXiv:1505.05245 and arXiv:2007.11150), r²SCAN put the d states of Zn and Cd 1.6 to 3.2 eV too high.", "Energies are from the Fermi level, and states are counted down to −12 eV, or −17 for Y 4d and Zn 3d. A shell may have gaps between its marks, so its centre is a mean and needn't be a level. Weight in a distant band can pull a mark far out, and the centre too.", "Densities of states are of both spins, and are converged to about 5%, except beside narrow peaks and in dips. Those at the Fermi level are averaged over about 0.1 eV, so beside a steep edge they take in its tail.", "The rest of the states lies in shells that aren't named, such as most elements' outer s, or in no orbital, as between the atoms. Most metals' empty p shells aren't projected on, so their neighbours' counts and shares take in part of that weight.", "The d shell of Y is wide enough to take in part of the neighbours' states, so its weight in the filled states and at the Fermi level can be too high.", "These states are calculated without spin–orbit coupling, which would split Pt 5d."], "caution": "The crystal's structure or ground state is in some doubt; see the notes after the results.", "structure": {"cell": {"a": 4.439, "b": 3.831, "c": 10.67}, "sites": [["Y", "2a", 0, 0, 0], ["Y", "2b", 0.5, 0, 0.2794], ["Pt", "2a", 0, 0, 0.7133], ["Zn", "2b", 0.5, 0, 0.5646]], "relaxed_in": "r²SCAN", "starting_structure": "a calculated one from the Alexandria database"}, "values": {"filled_shells": {"Y 4d": {"electrons_per_atom": 2.2, "centre_eV": -2.09, "lower_mark_eV": -4.9, "upper_mark_eV": -0.2}, "Pt 5d": {"electrons_per_atom": 9.0, "centre_eV": -3.51, "lower_mark_eV": -4.3, "upper_mark_eV": -2.6}, "Zn 3d": {"electrons_per_atom": 9.9, "centre_eV": -7.45, "lower_mark_eV": -7.5, "upper_mark_eV": -7.4}}, "states_at_the_fermi_level_per_eV_per_atom": 0.76, "mean_states_per_eV_per_atom_in_ranges_from_the_fermi_level": {"−1.5 to 0 eV": 0.58, "−0.3 to 0 eV": 0.73, "0 to 0.3 eV": 0.76, "0 to 1.5 eV": 0.82}, "shares_at_the_fermi_level_percent": {"Y 4d": 67, "Pt 5d": 4, "the rest": 29}, "states_at_the_fermi_level_per_eV_per_atom_of_its_element": {"Y 4d": 1.01, "Pt 5d": 0.11, "Zn 3d": 0.009}}, "ground_state": {"method": "r²SCAN", "program": "our DFT code", "energy_above_hull_meV_per_atom": 14, "magnetic_order": "none"}, "notes_on_the_results": {"notes": ["Within 1.5 eV of the Fermi level the density of states, per eV and atom and averaged over about 0.1 eV, is highest (1.06) at +0.35 eV. Within 1.5 eV of the Fermi level it is lowest (0.32) at the lower end of that range.", "The remaining notes are on the crystal's structure and ground state.", "The crystal lies 14 meV per atom above another structure of this formula, one from Alexandria in space group P2_1/m."]}, "run_times": {"this_property": ["Our DFT code, r²SCAN single point with density of states (4 atoms, 800 k-points, 4,860-point k-mesh for the density of states): 23 s on 16 vCPUs (AMD EPYC)."]}}